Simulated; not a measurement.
{"formula": "Sc3CoAl3Si2", "space_group": "P-62m", "property": "orbital make-up of the electronic states", "method": {"name": "r²SCAN, with Löwdin's projections of the states", "program": "our DFT code", "known_error": "In our tests on 61 crystals, our DFT code and VASP agreed within 0.05 eV on a centre and 1 point on a share nine times in ten, but another choice of orbitals often changes a share by 10 to 60% of itself, and typically moves a centre by 0.1 eV, or by 0.3 for an early metal's d and 0.7 for a metal's p."}, "notes": ["Our DFT code projects the states on free atoms' orbitals, made orthogonal by Löwdin's method, and our own script averages over energy, so counts and shares are approximate.", "A shell's centre is the mean energy of the middle 80% of its filled states, over all its element's atoms, and its marks are the means around their 10% and 90% points. Its count includes its share of the bonds, so a formally empty shell has one too.", "Energies are from the Fermi level, and states are counted down to −12 eV, or −17 for Sc 3d, Al 3p and Si 3p. A shell may have gaps between its marks, so its centre is a mean and needn't be a level. Weight in a distant band can pull a mark far out, and the centre too.", "Densities of states are of both spins, and are converged to about 5%, except beside narrow peaks and in dips. Those at the Fermi level are averaged over about 0.1 eV, so beside a steep edge they take in its tail.", "The rest of the states lies in shells that aren't named, such as most elements' outer s, or in no orbital, as between the atoms. Most metals' empty p shells aren't projected on, so their neighbours' counts and shares take in part of that weight.", "The d shell of Sc is wide enough to take in part of the neighbours' states, so its weight in the filled states and at the Fermi level can be too high."], "values": {"filled_shells": {"Sc 3d": {"electrons_per_atom": 1.9, "centre_eV": -2.31, "lower_mark_eV": -6.1, "upper_mark_eV": -0.5}, "Co 3d": {"electrons_per_atom": 8.0, "centre_eV": -1.81, "lower_mark_eV": -2.9, "upper_mark_eV": -1.1}, "Al 3p": {"electrons_per_atom": 2.4, "centre_eV": -3.84, "lower_mark_eV": -8.5, "upper_mark_eV": -1.1}, "Si 3p": {"electrons_per_atom": 3.2, "centre_eV": -3.32, "lower_mark_eV": -6.2, "upper_mark_eV": -1.4}}, "states_at_the_fermi_level_per_eV_per_atom": 0.3, "mean_states_per_eV_per_atom_in_ranges_from_the_fermi_level": {"−1.5 to 0 eV": 0.48, "−0.3 to 0 eV": 0.25, "0 to 0.3 eV": 0.39, "0 to 1.5 eV": 0.58}, "shares_at_the_fermi_level_percent": {"Sc 3d": 52, "Co 3d": 19, "Al 3p": 15, "Si 3p": 5, "the rest": 8}, "states_at_the_fermi_level_per_eV_per_atom_of_its_element": {"Sc 3d": 0.47, "Co 3d": 0.51, "Al 3p": 0.14, "Si 3p": 0.073}}, "structure": {"cell": {"a": 6.556, "c": 3.966}, "sites": [["Sc", "3f", 0.4062, 0, 0], ["Co", "1a", 0, 0, 0], ["Al", "3g", 0.7648, 0, 0.5], ["Si", "2d", "1/3", "2/3", 0.5]], "relaxed_in": "r²SCAN", "starting_structure": "a calculated one from the Open Quantum Materials Database"}, "ground_state": {"method": "r²SCAN", "program": "our DFT code", "energy_above_hull_meV_per_atom": 0, "magnetic_order": "none"}, "notes_on_the_results": {"notes": ["Within 1.5 eV of the Fermi level the density of states, per eV and atom and averaged over about 0.1 eV, is highest (1.19) at the lower end of that range. Within 1.5 eV of the Fermi level it is lowest (0.19) at −0.60 eV."]}, "run_times": {"this_property": ["Our DFT code, r²SCAN single point with density of states (9 atoms, 324 k-points, 2,448-point k-mesh for the density of states): 16 s on 16 vCPUs (AMD EPYC)."]}}